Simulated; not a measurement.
{"material": "Fm-3m Cu(111) on P6₃mc Ru₇B₃(0001)", "family": "joints between two conductors", "design": {"substrate": "Ru7B3", "film": "Cu", "fit": 1}, "method": "One abrupt interface between two stoichiometric slabs in vacuum, at 0 K, with the film strained to the substrate. Indices are on the axes of each space group's standard setting. Each crystal was relaxed beforehand in r²SCAN+rVV10 in VASP. The learned potential PET-MAD ranked its faces and endings, and with D3 chose the arrangement, and but for magnetic metals and some other magnets set the film's thinning and inner displacements and each slab's far face, which DFT holds as they are. r²SCAN+rVV10 in our DFT code (PAW, 480 eV, dipole correction) relaxed up to 6 Å on each side of the interface, and the same atoms of each slab alone, for up to three pairs of endings. The values are those of the pair with the highest work of separation less the cost of its two cuts, which is the potential's less what the bare slabs gain in DFT.", "check_against_measurements": {"summary": "The works were compared with published values for 30 pairs. The 6 pairs of solid elements, whose values rest on estimated surface energies, were 0.27 J/m² off (root mean square), but the 24 of a metal on a carbide, nitride or boride, mostly measured as liquid drops and then raised by 28% (the median by which the solid metals' calculated surface energies exceed their liquids' measured surface tensions), were 1.3 J/m² too high on average, and their differences hardly beat predicting none (1.15 against 1.26 J/m²). The work functions of 41 faces, nearly all of elements, were 0.31 eV off, and 0.11 eV too low on average. Works between other compounds, and the distance, are unchecked. About a fifth of the library was added after this comparison: most of its magnets, ordered alloys and semimetals, every crystal of over 24 atoms, and those with Pr, Nd or a noble gas.", "properties": {"work of separation": {"bar": "missed, with an error in a change of 1.18 J/m², against a bar of 0.45 and 1.44 for predicting no change", "least_change_taken_as_resolved": "1.45 J/m²"}, "contact potential": {"bar": "missed, with an error in a change of 0.41 eV, against a bar of 0.30 and 0.82 for predicting no change", "least_change_taken_as_resolved": "0.45 eV"}}}, "warnings": ["Nothing tests how far the two crystals would react in time, or whether this interface could be grown. Other faces, endings or oxygen contents can give very different values."], "substrate": {"formula": "Ru7B3", "space_group": "P6_3mc", "lattice_lengths_A": [7.454, 7.454, 4.7], "face": "(0001)", "cells_in_the_ending": 1, "outer_planes_before_relaxing": "Ru₄, Ru₃ at 0.8 Å, B₃ at 1.2 Å, Ru₄ at 2.4 Å", "on_the_relaxed_bare_face": "each element's outermost atom lies at a depth of 0.0 Å for Ru and 1.0 Å for B", "bare_work_function_eV": 4.7}, "film": {"formula": "Cu", "space_group": "Fm-3m", "lattice_lengths_A": [3.569, 3.569, 3.569], "face": "(111)", "cells_in_the_ending": 1, "outer_planes_before_relaxing": "Cu, Cu at 2.1 Å", "note": "The lattice lengths are the unstrained crystal's, and the bare levels the strained film's.", "bare_work_function_eV": 5.0}, "fit": "9 cells of Cu(111) on 1 of Ru₇B₃(0001), with [01-1] along [11-20], in 48.1 Å² and 104 atoms; the film is strained by −1.6% and −1.6% in the plane and +1.1% along its normal", "values": {"work_of_separation_J_per_m2": 3.86, "shortest_distance_across_A": 2.46, "contact_potential_eV": 0.3}, "standard_errors": {}, "definitions": {"work_of_separation_J_per_m2": "The energy to part the interface into two relaxed slabs, with the film still strained.", "shortest_distance_across_A": "The shortest distance between an atom of the substrate and one of the film.", "contact_potential_eV": "The film's work function less the substrate's, on the bare faces that join."}, "search": ["the learned potential PET-MAD, with D3's dispersion, relaxed 32 placings of 2 pairs of endings, and has a work of separation of 4.15 J/m² for this one", "Ru₇B₃ ends, before relaxing and in one cell of its face, in Ru₄, Ru₃ at 0.8 Å, B₃ at 1.2 Å, Ru₄ at 2.4 Å"], "other_endings": ["in the same DFT with Ru₇B₃ ending in Ru₃, B₃ at 0.4 Å, Ru₄ at 1.5 Å, Ru₃ at 2.3 Å, which ranks 0.20 J/m² behind: contact potential −0.14 eV and work of separation 3.92 J/m², with a bare work function of 5.14 eV for Ru₇B₃ and Cu–B nearest across (its joined cell's furthest atom, of Cu, moved 0.60 Å)"], "bonding": "shortest distance across 2.46 Å (Cu–Ru, the film's atom first); contacts within 1.17 times their covalent radii and 0.7 Å of both atoms' shortest: Cu–Ru 31.2 per nm² at 2.46–2.69 Å", "structure": {"cell_A": [[7.454, 0.0, 0.0], [-3.727, 6.455, 0.0], [0.0, 0.0, 35.84]], "symbols": "B B B Ru Ru Ru Ru Ru Ru Ru B B B Ru Ru Ru Ru Ru Ru Ru B B B Ru Ru Ru Ru Ru Ru Ru B B B Ru Ru Ru Ru Ru Ru Ru B B B Ru Ru Ru Ru Ru Ru Ru Cu Cu Cu Cu Cu Cu Cu Cu Cu Cu Cu Cu Cu Cu Cu Cu Cu Cu Cu Cu Cu Cu Cu Cu Cu Cu Cu Cu Cu Cu Cu Cu Cu Cu Cu Cu Cu Cu Cu Cu Cu Cu Cu Cu Cu Cu Cu Cu Cu Cu Cu Cu Cu Cu", "substrate_atoms": 50, "positions_from_the_learned_potential_A": [[5.41, 1.18, 6.64], [2.05, 1.18, 6.64], [3.73, 4.09, 6.64], [0.0, 1.61, 6.87], [-2.33, 5.65, 6.87], [2.34, 5.65, 6.87], [0.0, 4.3, 7.56], [2.27, 2.99, 7.49], [5.18, 2.99, 7.49], [3.73, 0.47, 7.5], [0.0, 2.46, 8.73], [-1.59, 5.22, 8.73], [1.59, 5.22, 8.73], [6.05, 0.81, 9.02], [1.4, 0.81, 9.02], [3.73, 4.84, 9.03], [3.72, 2.15, 9.83], [-0.0, 5.93, 9.92], [1.41, 3.49, 9.92], [-1.41, 3.49, 9.92], [5.33, 1.22, 11.0], [2.12, 1.22, 11.0], [3.73, 4.0, 11.0], [-0.0, 1.57, 11.43], [-2.37, 5.67, 11.43], [2.37, 5.67, 11.43], [-0.0, 4.31, 12.19], [2.35, 2.95, 12.27], [5.1, 2.95, 12.27], [3.73, 0.56, 12.27], [0.0, 2.45, 13.34], [-1.61, 5.23, 13.35], [1.61, 5.23, 13.34], [6.08, 0.79, 13.78], [1.37, 0.79, 13.78], [3.73, 4.87, 13.78], [3.73, 2.15, 14.6], [0.0, 5.9, 14.61], [1.38, 3.51, 14.62], [-1.38, 3.5, 14.62], [5.36, 1.21, 15.78], [2.1, 1.21, 15.78], [3.73, 4.04, 15.78], [0.01, 1.61, 15.99], [-2.32, 5.65, 15.98], [2.34, 5.65, 15.99], [0.01, 4.3, 16.79], [2.33, 2.96, 16.91], [5.13, 2.96, 16.92], [3.73, 0.53, 16.92], [-0.04, 2.86, 29.2], [-0.04, 4.29, 27.15], [-1.29, 3.58, 25.09], [-0.05, 2.85, 23.07], [-0.04, 4.3, 21.08], [-1.25, 3.6, 19.04], [1.2, 5.01, 29.2], [1.2, 6.44, 27.15], [-0.05, 5.73, 25.09], [1.21, 5.02, 23.07], [1.22, 6.43, 20.99], [-0.05, 5.7, 19.04], [6.17, 0.71, 29.2], [6.17, 2.14, 27.15], [4.92, 1.43, 25.09], [6.18, 0.7, 23.02], [6.19, 2.13, 20.99], [4.95, 1.42, 19.0], [2.44, 2.86, 29.2], [2.44, 4.29, 27.15], [1.2, 3.58, 25.09], [2.44, 2.87, 23.04], [2.44, 4.32, 20.99], [1.18, 3.59, 19.03], [3.69, 5.01, 29.2], [3.69, 6.44, 27.15], [2.44, 5.73, 25.09], [3.68, 5.03, 23.01], [3.68, 6.44, 20.73], [2.4, 5.71, 18.59], [1.2, 0.71, 29.2], [1.2, 2.14, 27.15], [-0.05, 1.43, 25.09], [1.18, 0.7, 23.01], [1.18, 2.12, 20.98], [-0.05, 1.45, 18.6], [4.93, 2.86, 29.2], [4.93, 4.29, 27.15], [3.68, 3.58, 25.09], [4.93, 2.87, 23.04], [4.93, 4.32, 20.99], [3.69, 3.61, 18.99], [-1.28, 5.01, 29.2], [-1.28, 6.44, 27.15], [-2.53, 5.73, 25.09], [-1.3, 5.02, 23.07], [-1.31, 6.44, 20.99], [-2.52, 5.72, 18.58], [3.69, 0.71, 29.2], [3.69, 2.14, 27.15], [2.44, 1.43, 25.09], [3.68, 0.71, 23.04], [3.68, 2.14, 21.0], [2.41, 1.4, 18.98]], "relaxed_positions_A": [[5.41, 1.18, 6.64], [2.05, 1.18, 6.64], [3.73, 4.09, 6.64], [0.0, 1.61, 6.87], [-2.33, 5.65, 6.87], [2.34, 5.65, 6.87], [0.0, 4.3, 7.56], [2.27, 2.99, 7.49], [5.18, 2.99, 7.49], [3.73, 0.47, 7.5], [0.0, 2.46, 8.73], [-1.59, 5.22, 8.73], [1.59, 5.22, 8.73], [6.05, 0.81, 9.02], [1.4, 0.81, 9.02], [3.73, 4.84, 9.03], [3.72, 2.15, 9.83], [-0.0, 5.93, 9.92], [1.41, 3.49, 9.92], [-1.41, 3.49, 9.92], [5.33, 1.22, 11.0], [2.12, 1.22, 11.0], [3.73, 4.0, 11.0], [0.0, 1.57, 11.43], [-2.37, 5.67, 11.43], [2.37, 5.67, 11.43], [-0.01, 4.3, 12.19], [2.34, 2.95, 12.27], [5.11, 2.95, 12.27], [3.73, 0.55, 12.27], [-0.0, 2.45, 13.34], [-1.61, 5.23, 13.34], [1.6, 5.23, 13.33], [6.06, 0.8, 13.74], [1.38, 0.8, 13.74], [3.72, 4.85, 13.74], [3.72, 2.15, 14.61], [-0.0, 5.88, 14.63], [1.36, 3.52, 14.63], [-1.37, 3.51, 14.63], [5.34, 1.21, 15.79], [2.1, 1.21, 15.78], [3.72, 4.03, 15.78], [-0.01, 1.59, 15.96], [-2.35, 5.66, 15.95], [2.35, 5.66, 15.96], [-0.01, 4.3, 16.75], [2.32, 2.96, 16.92], [5.12, 2.96, 16.92], [3.72, 0.53, 16.92], [-0.03, 2.85, 29.25], [-0.03, 4.28, 27.2], [-1.27, 3.58, 25.14], [-0.04, 2.86, 23.1], [-0.03, 4.3, 21.09], [-1.24, 3.6, 19.04], [1.21, 5.0, 29.25], [1.21, 6.44, 27.2], [-0.03, 5.73, 25.14], [1.21, 5.02, 23.1], [1.23, 6.44, 21.01], [-0.03, 5.7, 19.03], [6.18, 0.7, 29.25], [6.18, 2.13, 27.2], [4.94, 1.42, 25.14], [6.18, 0.7, 23.04], [6.2, 2.13, 21.01], [4.97, 1.42, 19.01], [2.46, 2.85, 29.25], [2.46, 4.28, 27.2], [1.21, 3.58, 25.14], [2.44, 2.86, 23.07], [2.45, 4.32, 21.0], [1.19, 3.59, 19.03], [3.7, 5.0, 29.25], [3.7, 6.44, 27.2], [2.45, 5.73, 25.14], [3.69, 5.03, 23.04], [3.69, 6.45, 20.7], [2.41, 5.71, 18.55], [1.21, 0.7, 29.25], [1.21, 2.13, 27.2], [-0.03, 1.42, 25.14], [1.19, 0.7, 23.04], [1.18, 2.13, 21.0], [-0.04, 1.46, 18.55], [4.94, 2.85, 29.25], [4.94, 4.28, 27.2], [3.69, 3.58, 25.14], [4.93, 2.87, 23.07], [4.93, 4.32, 21.0], [3.7, 3.61, 19.01], [-1.27, 5.0, 29.25], [-1.27, 6.44, 27.2], [-2.52, 5.73, 25.14], [-1.29, 5.02, 23.09], [-1.3, 6.43, 21.0], [-2.49, 5.71, 18.54], [3.7, 0.7, 29.25], [3.7, 2.13, 27.2], [2.45, 1.42, 25.14], [3.69, 0.71, 23.07], [3.69, 2.14, 21.03], [2.42, 1.41, 19.0]], "largest_force_eV_per_A": 0.039}, "run_times": ["structure search with the learned potential PET-MAD and D3 (104 atoms): 180 s on 16 vCPUs (AMD EPYC).", "r²SCAN+rVV10 relaxation of a slab in our DFT code, 5 runs (50 to 104 atoms): 87 to 657 s each on 16 vCPUs (AMD EPYC, Intel Xeon).", "r²SCAN+rVV10 single point of a slab in our DFT code, 5 runs (50 to 104 atoms): 68 to 382 s each on 16 vCPUs (AMD EPYC, Intel Xeon)."]}